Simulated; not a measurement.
{"formula": "NaPbInF6", "space_group": "P4_2nm", "property": "refractive index and optical absorption", "method": {"name": "r²SCAN with spin–orbit coupling, by independent particles, with the shift that would give HSE06's gap without the coupling, and without excitons, local fields or phonons", "program": "dft", "known_error": "In our tests it missed 15 measured gaps of compounds of Tl, Pb or Bi by 0.4 eV on average, mostly too low, and eight refractive indices were 4% too high."}, "notes": ["Each transition is smeared by 0.1 eV, which limits how well an onset is placed.", "In our tests on five halides of Tl or Pb, HSE06's gap with the coupling was 0.4 to 1.0 eV narrower than the measured one.", "The remaining notes are on the crystal's structure and ground state.", "Without spin–orbit coupling, the gap in r²SCAN of a halide of Tl or Pb is typically about 10% too narrow.", "With spin–orbit coupling a gap in r²SCAN is usually too narrow, so it needn't be nearer the real one than the gap without."], "structure": {"cell": {"a": 5.248, "c": 10.692}, "sites": [["Na", "2a", 0, 0, 0], ["Pb", "2a", 0, 0, 0.3299], ["In", "2a", 0, 0, 0.6647], ["F", "4c", 0.1769, 0.1769, 0.8167], ["F", "4c", 0.1923, 0.1923, 0.5228], ["F", "4c", 0.2178, 0.2178, 0.1605]], "relaxed_in": "r²SCAN", "starting_structure": "a calculated one from the Alexandria database"}, "values": {"refractive_index_at_long_wavelengths": 1.56, "electronic_permittivity": 2.45, "refractive_index_at_589_nm": 1.59, "refractive_index_at_589_nm_by_polarisation": {"across c": 1.57, "along c": 1.61}, "birefringence_at_long_wavelengths": 0.033, "birefringence_at_589_nm": 0.034, "abbe_number": 37, "onset_of_direct_absorption_at_1_per_μm_eV": 5.66, "onset_above_band_gap_eV": 0.02, "onset_of_direct_absorption_at_10_per_μm_eV": 5.67, "direct_absorption_at_589_nm_per_μm": 0, "efficiency_of_an_ideal_solar_cell_0.5_μm_thick_by_direct_absorption_percent": 0.0}, "ground_state": {"method": "r²SCAN", "program": "dft", "energy_above_hull_meV_per_atom": 33, "magnetic_order": "none"}, "notes_on_the_results": {"notes": ["Every transition is moved up by 0.95 eV, which without the coupling would make the least direct gap 6.05 eV, as in HSE06. The coupling narrows r²SCAN's least direct gap by 0.39 eV, to 4.72 eV, which the shift makes 5.66 eV. It narrows r²SCAN's band gap by 0.37 eV, and the same change turns the 6.02 eV in HSE06 into 5.65 eV.", "Up to 13 eV, the mean ε₂, smoothed by 0.1 eV, has peaks of 2.3 at 6.2 eV, 2.9 at 8.1 eV, 2.1 at 9.1 eV and 1.2 at 12.6 eV.", "Without the coupling, by the same functional and shift, absorption would reach 1 per μm at 6.05 eV, which is 0.03 eV above its band gap of 6.02 eV; the index at 589 nm would be 1.57; the Abbe number would be 41.5; a film's efficiency would be 0.0%."]}, "run_times": {"this_property": ["r²SCAN single point (18 atoms, 36 k-points): 12 s on 4 vCPUs (Intel Xeon).", "HSE06 single point with band energies (18 atoms, 16 k-points, bands at 6 k-points): 16 s on 16 vCPUs (AMD EPYC).", "r²SCAN+SOC single point with band energies (18 atoms, 36 k-points, with a search for the band edges over many further k-points): 9 s on 16 vCPUs (AMD EPYC).", "r²SCAN+SOC single point with independent-particle optics (18 atoms, 64 k-points, 4,096-point k-mesh for the optics, 278 bands): 8.2 min on 16 vCPUs (AMD EPYC).", "r²SCAN single point with independent-particle optics (18 atoms, 64 k-points, 4,096-point k-mesh for the optics, 139 bands): 3.7 min on 16 vCPUs (Intel Xeon).", "r²SCAN single point with independent-particle optics (18 atoms, 64 k-points, 139 bands, k·p interpolation between the k-points): 72 s on 4 vCPUs (Intel Xeon).", "Together these used 3.4 vCPU-hours."]}}